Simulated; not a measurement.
{"material": "amorphous Ge₀.₈Si₀.₂O₂ on Si", "family": "amorphous insulators on silicon, germanium and other cubic channels", "design": {"channel": "Si", "host": "Ge", "guest": "Si", "share": 0.2, "nitrogen": 0}, "what": "one periodic stack of amorphous Ge₀.₈Si₀.₂O₂ and Si(001), with two interfaces", "formula": "Ge32O96Si96", "method": "A stack is periodic, with two abrupt interfaces on Si(001), and has no native oxide, interlayer, hydrogen or fixed charge. The insulator has just enough extra anions to take the electrons of the faces' cut bonds. The insulator was melted and quenched between the faces by the learned potential PET-MAD, with every mass set to 25 u, under restraints that keep the channel whole, its back bonds free of anions, the anions apart and the film unpolarised. Then r²SCAN relaxed it for up to about eight steps at one k-point, with the channel's inner planes held, and lined up the two sides by the potentials at their atoms. The insulator's edges are medians over 6 cells of the glass alone, which PET-MAD quenched and r²SCAN relaxed. They are from PBE0 with 1/ε∞ of exact exchange, in one snapshot of PET-MAD's zero-point and 300 K vibrations. The channel's edges are HSE06's at r²SCAN's lattice, with the valence edge raised as spin–orbit coupling raises r²SCAN's. The code is our DFT code, but for the channel's lattice and spin–orbit shift and the glass's ε∞, which are VASP's.", "check_against_measurements": {"summary": "This method failed its check, against internal photoemission from one group on 12 channels and photoemission from seven groups on silicon. Between channels, a change in the insulator's conduction edge over the channel's valence edge was 0.68 eV off (root mean square), where 0.5 was allowed and predicting no change gives 0.70. A change of insulator was 0.69 eV off for electrons, against 0.64, and 0.87 for holes, against 0.92. Without silica, both were about twice as far off as predicting no change. Against internal photoemission, the conduction edges of insulators other than silica lay 0.5 eV too low on silicon, on average, and 0.5 eV too high on germanium. Barriers for holes were 0.7 eV too high on average, and Al₂O₃'s and HfO₂'s on silicon 0.9 to 2.3 eV too high. Nine of the alloy channels weren't compared, SiGe among them. The channel's gap, which the barrier for electrons subtracts, is unchecked, as are the density, the permittivity and the bonds.", "properties": {}}, "caveats": ["The potential feels no long-range field, and it sets where the ions near the interface end up, and so the interface's dipole. Melting eight pairs again in r²SCAN moved their mean barriers by up to 0.7 eV, and the standard errors leave that out.", "A stack has a gap if r²SCAN gives it over 0.3 eV at its one k-point. The others are averaged in, and the mean is unsound if they are the majority.", "By our own rule, a cell is partly crystallised if its cations' strongest Bragg peak is over half a perfect crystal's. Glassy ones have 0.15 to 0.4 of it, and some lie between.", "The hybrid's gaps of these glasses can miss those of real films by about 2 eV either way. Silica's is 9.9 eV against a measured 8.9 (Afanas'ev and Stesmans, 2000)."], "this_stack": {"electron_barrier_ev": null, "hole_barrier_ev": null, "r2scan_gap_at_one_k_point_ev": 0.043}, "mean_of_all_stacks": {"electron_barrier_ev": null, "hole_barrier_ev": null, "percent_with_a_gap": 40.0}, "partly_crystallised": false, "strongest_bragg_peak_of_the_cations": 0.281, "mean_atom_of_the_channel_faces": {"bonds_to_insulator_anions": 2.25, "bonds_to_insulator_cations": 0.0, "bonds_along_the_face": 0.0, "share_with_under_four_bonds": 0.0}, "largest_force_left_ev_angstrom": 0.063, "quench_ps": 13.8, "structure_from_learned_potential": {"lattice_angstrom": [[10.88, 0.0, 0.0], [0.0, 10.88, 0.0], [0.0, 0.0, 32.922]], "sites_fractional": [["Si", 0.0401, 0.0323, 0.4225], ["Si", 0.2451, 0.2444, 0.4138], ["Si", 0.0024, 0.5606, 0.4256], ["Si", 0.2231, 0.7273, 0.404], ["Si", 0.5232, 0.0219, 0.4157], ["Si", 0.7365, 0.2197, 0.4149], ["Si", 0.4869, 0.5595, 0.417], ["Si", 0.7186, 0.7385, 0.4094], ["Si", 0.1375, 0.3651, 0.3681], ["Si", 0.3775, 0.1249, 0.374], ["Si", 0.1181, 0.8857, 0.3741], ["Si", 0.3723, 0.6366, 0.365], ["Si", 0.6274, 0.3607, 0.3744], ["Si", 0.8841, 0.1178, 0.3765], ["Si", 0.6219, 0.8851, 0.3705], ["Si", 0.8718, 0.6298, 0.3736], ["Si", 0.9972, 0.2481, 0.3319], ["Si", 0.2513, 0.0005, 0.3319], ["Si", 0.9969, 0.7549, 0.3318], ["Si", 0.251, 0.4996, 0.3287], ["Si", 0.4991, 0.2475, 0.3306], ["Si", 0.7571, 0.0024, 0.3313], ["Si", 0.5043, 0.7586, 0.3282], ["Si", 0.7493, 0.4979, 0.3328], ["Si", 0.125, 0.125, 0.2892], ["Si", 0.375, 0.375, 0.2892], ["Si", 0.125, 0.625, 0.2892], ["Si", 0.375, 0.875, 0.2892], ["Si", 0.625, 0.125, 0.2892], ["Si", 0.875, 0.375, 0.2892], ["Si", 0.625, 0.625, 0.2892], ["Si", 0.875, 0.875, 0.2892], ["Si", 0.0, 0.0, 0.2478], ["Si", 0.25, 0.25, 0.2478], ["Si", 0.0, 0.5, 0.2478], ["Si", 0.25, 0.75, 0.2478], ["Si", 0.5, 0.0, 0.2478], ["Si", 0.75, 0.25, 0.2478], ["Si", 0.5, 0.5, 0.2478], ["Si", 0.75, 0.75, 0.2478], ["Si", 0.125, 0.375, 0.2065], ["Si", 0.375, 0.125, 0.2065], ["Si", 0.125, 0.875, 0.2065], ["Si", 0.375, 0.625, 0.2065], ["Si", 0.625, 0.375, 0.2065], ["Si", 0.875, 0.125, 0.2065], ["Si", 0.625, 0.875, 0.2065], ["Si", 0.875, 0.625, 0.2065], ["Si", 0.0, 0.25, 0.1652], ["Si", 0.25, 0.0, 0.1652], ["Si", 0.0, 0.75, 0.1652], ["Si", 0.25, 0.5, 0.1652], ["Si", 0.5, 0.25, 0.1652], ["Si", 0.75, 0.0, 0.1652], ["Si", 0.5, 0.75, 0.1652], ["Si", 0.75, 0.5, 0.1652], ["Si", 0.125, 0.125, 0.1239], ["Si", 0.375, 0.375, 0.1239], ["Si", 0.125, 0.625, 0.1239], ["Si", 0.375, 0.875, 0.1239], ["Si", 0.625, 0.125, 0.1239], ["Si", 0.875, 0.375, 0.1239], ["Si", 0.625, 0.625, 0.1239], ["Si", 0.875, 0.875, 0.1239], ["Si", 0.0011, 0.001, 0.0802], ["Si", 0.2497, 0.2497, 0.0827], ["Si", 0.9977, 0.5019, 0.0828], ["Si", 0.2513, 0.7513, 0.0813], ["Si", 0.4984, 0.0046, 0.0858], ["Si", 0.7505, 0.2491, 0.0819], ["Si", 0.4997, 0.4996, 0.0808], ["Si", 0.7516, 0.749, 0.0829], ["Si", 0.1228, 0.3739, 0.0423], ["Si", 0.3851, 0.1311, 0.0449], ["Si", 0.129, 0.8788, 0.0377], ["Si", 0.3849, 0.633, 0.0389], ["Si", 0.6149, 0.3614, 0.0396], ["Si", 0.8782, 0.1311, 0.0388], ["Si", 0.6263, 0.8843, 0.0469], ["Si", 0.8729, 0.6243, 0.0416], ["Si", 0.9751, 0.2846, 0.9976], ["Si", 0.2848, 0.9937, 0.0017], ["Si", 0.0245, 0.7173, 0.0014], ["Si", 0.238, 0.5137, 0.0048], ["Si", 0.5701, 0.2305, 0.9791], ["Si", 0.7401, 0.007, 0.0029], ["Si", 0.4931, 0.792, 0.0014], ["Si", 0.7273, 0.4271, 0.9812], ["O", 0.0325, 0.2623, 0.8711], ["Ge", 0.1472, 0.6903, 0.5506], ["O", 0.2135, 0.3029, 0.8113], ["O", 0.3154, 0.3305, 0.4477], ["O", 0.5708, 0.3891, 0.493], ["O", 0.7556, 0.7953, 0.4539], ["Ge", 0.6604, 0.4962, 0.5184], ["Ge", 0.415, 0.3406, 0.4897], ["O", 0.5867, 0.6084, 0.639], ["O", 0.2311, 0.6613, 0.9131], ["O", 0.43, 0.1516, 0.8159], ["O", 0.4219, 0.1854, 0.5034], ["O", 0.6303, 0.6472, 0.5044], ["O", 0.643, 0.8885, 0.5183], ["Ge", 0.8345, 0.6707, 0.8652], ["O", 0.781, 0.77, 0.8288], ["Ge", 0.4883, 0.9088, 0.5069], ["O", 0.3825, 0.4923, 0.8731], ["O", 0.6392, 0.0964, 0.9795], ["O", 0.0674, 0.4625, 0.9159], ["O", 0.8362, 0.7453, 0.5275], ["Ge", 0.3536, 0.0455, 0.8473], ["Ge", 0.9164, 0.6134, 0.5134], ["O", 0.4192, 0.7661, 0.512], ["O", 0.4373, 0.2266, 0.9569], ["O", 0.7931, 0.2822, 0.8118], ["O", 0.0485, 0.0494, 0.6992], ["O", 0.3461, 0.8502, 0.7584], ["O", 0.4187, 0.3787, 0.6097], ["O", 0.8357, 0.9234, 0.6048], ["O", 0.7953, 0.4275, 0.64], ["O", 0.8704, 0.3893, 0.9881], ["O", 0.4296, 0.3711, 0.7662], ["O", 0.2111, 0.6682, 0.599], ["Ge", 0.5376, 0.3402, 0.7278], ["O", 0.5917, 0.4417, 0.826], ["Ge", 0.5822, 0.7094, 0.6803], ["O", 0.9969, 0.6774, 0.8707], ["O", 0.0987, 0.8388, 0.5394], ["O", 0.4323, 0.7609, 0.6811], ["Ge", 0.3019, 0.3433, 0.5752], ["O", 0.1398, 0.6028, 0.4119], ["Ge", 0.9378, 0.3207, 0.4801], ["O", 0.4782, 0.5821, 0.9466], ["O", 0.3902, 0.0799, 0.8973], ["O", 0.33, 0.2527, 0.6712], ["O", 0.6608, 0.4825, 0.5709], ["O", 0.8132, 0.5095, 0.8649], ["Ge", 0.9534, 0.0335, 0.6034], ["O", 0.6287, 0.1214, 0.4289], ["O", 0.7979, 0.2715, 0.4562], ["O", 0.9969, 0.4159, 0.4364], ["O", 0.8636, 0.5687, 0.7064], ["O", 0.4536, 0.6597, 0.8075], ["Ge", 0.5042, 0.5624, 0.8463], ["O", 0.2138, 0.0538, 0.5087], ["O", 0.6588, 0.3229, 0.9524], ["Ge", 0.9242, 0.4573, 0.6703], ["Ge", 0.0756, 0.6236, 0.9132], ["Ge", 0.1092, 0.1923, 0.8306], ["O", 0.282, 0.4544, 0.9613], ["O", 0.6895, 0.382, 0.7363], ["Ge", 0.3413, 0.2486, 0.7851], ["O", 0.3816, 0.8858, 0.9883], ["O", 0.469, 0.9584, 0.457], ["Si", 0.378, 0.1495, 0.7035], ["Ge", 0.3438, 0.545, 0.9219], ["O", 0.2455, 0.0742, 0.9619], ["Ge", 0.716, 0.5482, 0.6153], ["Ge", 0.7349, 0.5363, 0.7382], ["Si", 0.7147, 0.7707, 0.5004], ["O", 0.9843, 0.0686, 0.5526], ["O", 0.833, 0.1574, 0.7292], ["Ge", 0.7531, 0.8721, 0.7894], ["O", 0.409, 0.8968, 0.8395], ["Si", 0.3372, 0.6819, 0.4828], ["O", 0.8382, 0.8154, 0.7484], ["Ge", 0.7521, 0.433, 0.8224], ["Si", 0.3814, 0.3876, 0.6574], ["Si", 0.3327, 0.1056, 0.5328], ["Si", 0.3253, 0.163, 0.9318], ["Ge", 0.4563, 0.8173, 0.7962], ["O", 0.4988, 0.4237, 0.6846], ["O", 0.5282, 0.4196, 0.4082], ["O", 0.2802, 0.4966, 0.6631], ["O", 0.0096, 0.1553, 0.7912], ["O", 0.03, 0.2497, 0.953], ["O", 0.5984, 0.6508, 0.8786], ["O", 0.3364, 0.4133, 0.5293], ["O", 0.0338, 0.5559, 0.6505], ["O", 0.9794, 0.6434, 0.4664], ["O", 0.1387, 0.146, 0.4299], ["O", 0.7835, 0.0247, 0.8022], ["Ge", 0.6202, 0.6548, 0.9321], ["O", 0.0853, 0.9637, 0.6249], ["O", 0.0042, 0.9817, 0.4687], ["O", 0.8207, 0.9108, 0.9752], ["O", 0.6154, 0.636, 0.7269], ["O", 0.1639, 0.4044, 0.5936], ["O", 0.6927, 0.8247, 0.6711], ["O", 0.5972, 0.8661, 0.7763], ["O", 0.4208, 0.9923, 0.5459], ["O", 0.3773, 0.0124, 0.6854], ["O", 0.1937, 0.0585, 0.8413], ["O", 0.1289, 0.6125, 0.9927], ["Si", 0.076, 0.9262, 0.6724], ["O", 0.6129, 0.6368, 0.4207], ["O", 0.4124, 0.5687, 0.4609], ["Ge", 0.8835, 0.8634, 0.9288], ["O", 0.997, 0.7352, 0.9502], ["Ge", 0.852, 0.1579, 0.783], ["O", 0.2861, 0.1846, 0.5715], ["O", 0.9036, 0.1491, 0.6376], ["O", 0.9559, 0.8255, 0.6756], ["O", 0.8237, 0.6696, 0.6145], ["O", 0.2298, 0.6269, 0.5109], ["Ge", 0.9701, 0.7318, 0.7331], ["Ge", 0.1727, 0.5332, 0.6259], ["Ge", 0.9418, 0.1694, 0.6899], ["O", 0.7802, 0.7406, 0.9116], ["O", 0.7239, 0.5568, 0.9574], ["O", 0.8216, 0.481, 0.5058], ["O", 0.9895, 0.3256, 0.6913], ["O", 0.5205, 0.1846, 0.7159], ["O", 0.2798, 0.7695, 0.4479], ["O", 0.8024, 0.5432, 0.7857], ["O", 0.0199, 0.5897, 0.5522], ["Ge", 0.0731, 0.9828, 0.5172], ["O", 0.2348, 0.2665, 0.9124], ["O", 0.9459, 0.9547, 0.8953], ["Si", 0.0913, 0.3135, 0.9134], ["Ge", 0.8235, 0.8086, 0.641], ["Ge", 0.3419, 0.869, 0.706], ["O", 0.5864, 0.7828, 0.9622], ["O", 0.2919, 0.1585, 0.7437], ["O", 0.1879, 0.8469, 0.6907]]}, "structure_after_r2scan": {"lattice_angstrom": [[10.88, 0.0, 0.0], [0.0, 10.88, 0.0], [0.0, 0.0, 32.922]], "sites_fractional": [["Si", 0.0363, 0.0331, 0.4212], ["Si", 0.2367, 0.247, 0.4126], ["Si", 0.0008, 0.5556, 0.4269], ["Si", 0.2202, 0.7276, 0.405], ["Si", 0.5225, 0.0207, 0.4152], ["Si", 0.7322, 0.2203, 0.4146], ["Si", 0.4832, 0.559, 0.4161], ["Si", 0.7171, 0.7352, 0.409], ["Si", 0.129, 0.3717, 0.368], ["Si", 0.3752, 0.1254, 0.3747], ["Si", 0.117, 0.8856, 0.3743], ["Si", 0.3676, 0.6379, 0.3648], ["Si", 0.6236, 0.3597, 0.3737], ["Si", 0.8816, 0.12, 0.3763], ["Si", 0.6218, 0.8838, 0.3702], ["Si", 0.8718, 0.6249, 0.374], ["Si", 0.9976, 0.2476, 0.3312], ["Si", 0.251, 0.0005, 0.3319], ["Si", 0.996, 0.7526, 0.3321], ["Si", 0.2496, 0.4979, 0.3285], ["Si", 0.4974, 0.2462, 0.3303], ["Si", 0.7564, 0.0022, 0.331], ["Si", 0.5032, 0.7572, 0.3282], ["Si", 0.7467, 0.4958, 0.3328], ["Si", 0.125, 0.125, 0.2892], ["Si", 0.375, 0.375, 0.2892], ["Si", 0.125, 0.625, 0.2892], ["Si", 0.375, 0.875, 0.2892], ["Si", 0.625, 0.125, 0.2892], ["Si", 0.875, 0.375, 0.2892], ["Si", 0.625, 0.625, 0.2892], ["Si", 0.875, 0.875, 0.2892], ["Si", 0.0, 0.0, 0.2478], ["Si", 0.25, 0.25, 0.2478], ["Si", 0.0, 0.5, 0.2478], ["Si", 0.25, 0.75, 0.2478], ["Si", 0.5, 0.0, 0.2478], ["Si", 0.75, 0.25, 0.2478], ["Si", 0.5, 0.5, 0.2478], ["Si", 0.75, 0.75, 0.2478], ["Si", 0.125, 0.375, 0.2065], ["Si", 0.375, 0.125, 0.2065], ["Si", 0.125, 0.875, 0.2065], ["Si", 0.375, 0.625, 0.2065], ["Si", 0.625, 0.375, 0.2065], ["Si", 0.875, 0.125, 0.2065], ["Si", 0.625, 0.875, 0.2065], ["Si", 0.875, 0.625, 0.2065], ["Si", 0.0, 0.25, 0.1652], ["Si", 0.25, 0.0, 0.1652], ["Si", 0.0, 0.75, 0.1652], ["Si", 0.25, 0.5, 0.1652], ["Si", 0.5, 0.25, 0.1652], ["Si", 0.75, 0.0, 0.1652], ["Si", 0.5, 0.75, 0.1652], ["Si", 0.75, 0.5, 0.1652], ["Si", 0.125, 0.125, 0.1239], ["Si", 0.375, 0.375, 0.1239], ["Si", 0.125, 0.625, 0.1239], ["Si", 0.375, 0.875, 0.1239], ["Si", 0.625, 0.125, 0.1239], ["Si", 0.875, 0.375, 0.1239], ["Si", 0.625, 0.625, 0.1239], ["Si", 0.875, 0.875, 0.1239], ["Si", 0.0008, 0.9989, 0.0806], ["Si", 0.2526, 0.247, 0.0823], ["Si", 0.9949, 0.5033, 0.083], ["Si", 0.2504, 0.7505, 0.0815], ["Si", 0.4994, 0.0031, 0.0852], ["Si", 0.7495, 0.2505, 0.0821], ["Si", 0.4975, 0.5015, 0.0809], ["Si", 0.7543, 0.7459, 0.0832], ["Si", 0.117, 0.3694, 0.0439], ["Si", 0.3905, 0.1316, 0.0423], ["Si", 0.126, 0.8733, 0.0376], ["Si", 0.3775, 0.6296, 0.038], ["Si", 0.6188, 0.3701, 0.0408], ["Si", 0.8735, 0.1259, 0.0397], ["Si", 0.6245, 0.8756, 0.047], ["Si", 0.8575, 0.6092, 0.0401], ["Si", 0.9706, 0.2775, 0.9996], ["Si", 0.2832, 0.9867, 0.0034], ["Si", 0.0144, 0.7109, 0.0038], ["Si", 0.2275, 0.5071, 0.0051], ["Si", 0.5553, 0.2222, 0.9831], ["Si", 0.733, 0.0032, 0.0037], ["Si", 0.4898, 0.7855, 0.001], ["Si", 0.7238, 0.4194, 0.981], ["O", 0.0155, 0.2441, 0.8758], ["Ge", 0.1409, 0.6826, 0.5497], ["O", 0.191, 0.2727, 0.8153], ["O", 0.3027, 0.3332, 0.4481], ["O", 0.566, 0.3833, 0.4889], ["O", 0.7499, 0.7938, 0.4537], ["Ge", 0.6504, 0.4901, 0.5164], ["Ge", 0.4093, 0.3374, 0.4881], ["O", 0.5652, 0.5786, 0.641], ["O", 0.233, 0.6464, 0.9151], ["O", 0.4038, 0.1102, 0.8144], ["O", 0.4128, 0.1814, 0.5009], ["O", 0.6264, 0.6428, 0.5032], ["O", 0.6382, 0.8839, 0.5187], ["Ge", 0.8462, 0.6651, 0.8668], ["O", 0.8195, 0.7565, 0.824], ["Ge", 0.4846, 0.9039, 0.5061], ["O", 0.3756, 0.4704, 0.8748], ["O", 0.6285, 0.0892, 0.9817], ["O", 0.0646, 0.4475, 0.9174], ["O", 0.8302, 0.7414, 0.5277], ["Ge", 0.3315, 0.0158, 0.8507], ["Ge", 0.9072, 0.6083, 0.5128], ["O", 0.4147, 0.762, 0.5128], ["O", 0.4323, 0.2182, 0.9544], ["O", 0.7899, 0.2789, 0.8104], ["O", 0.0298, 0.0265, 0.6994], ["O", 0.3404, 0.8318, 0.7586], ["O", 0.4007, 0.3713, 0.6145], ["O", 0.8228, 0.9002, 0.6033], ["O", 0.7733, 0.4015, 0.6343], ["O", 0.8675, 0.378, 0.9855], ["O", 0.4093, 0.3416, 0.7733], ["O", 0.195, 0.6573, 0.5994], ["Ge", 0.5059, 0.3211, 0.7316], ["O", 0.5858, 0.4293, 0.8265], ["Ge", 0.5618, 0.6895, 0.6792], ["O", 0.0036, 0.661, 0.877], ["O", 0.0968, 0.8323, 0.5385], ["O", 0.4137, 0.7472, 0.6795], ["Ge", 0.2992, 0.3382, 0.5749], ["O", 0.1381, 0.6045, 0.4154], ["Ge", 0.9328, 0.3103, 0.482], ["O", 0.4808, 0.5581, 0.9463], ["O", 0.3806, 0.0618, 0.8979], ["O", 0.2993, 0.2361, 0.6716], ["O", 0.6286, 0.4714, 0.5684], ["O", 0.8131, 0.5065, 0.862], ["Ge", 0.9407, 0.0101, 0.6029], ["O", 0.6272, 0.1197, 0.4295], ["O", 0.7929, 0.2754, 0.4555], ["O", 0.9963, 0.4169, 0.4444], ["O", 0.8321, 0.5419, 0.701], ["O", 0.4323, 0.6334, 0.8079], ["Ge", 0.493, 0.5446, 0.8479], ["O", 0.2059, 0.0497, 0.5089], ["O", 0.6482, 0.3122, 0.9558], ["Ge", 0.899, 0.4342, 0.666], ["Ge", 0.077, 0.6101, 0.9219], ["Ge", 0.0874, 0.1645, 0.8368], ["O", 0.277, 0.4397, 0.9634], ["O", 0.6595, 0.3618, 0.7357], ["Ge", 0.3155, 0.2181, 0.7882], ["O", 0.3811, 0.8816, 0.9877], ["O", 0.4682, 0.9532, 0.4561], ["Si", 0.3474, 0.1328, 0.7039], ["Ge", 0.3417, 0.5272, 0.9238], ["O", 0.2401, 0.0636, 0.9629], ["Ge", 0.691, 0.5261, 0.6132], ["Ge", 0.7104, 0.5141, 0.7354], ["Si", 0.7102, 0.7673, 0.5002], ["O", 0.9748, 0.0519, 0.553], ["O", 0.8234, 0.1441, 0.731], ["Ge", 0.7416, 0.8637, 0.7941], ["O", 0.3792, 0.8649, 0.8423], ["Si", 0.3337, 0.6783, 0.4829], ["O", 0.814, 0.8305, 0.7471], ["Ge", 0.7454, 0.4286, 0.8216], ["Si", 0.3482, 0.3746, 0.6607], ["Si", 0.3275, 0.1013, 0.5313], ["Si", 0.3192, 0.1499, 0.9323], ["Ge", 0.4379, 0.7916, 0.7996], ["O", 0.4532, 0.4147, 0.6924], ["O", 0.5216, 0.4181, 0.4067], ["O", 0.2423, 0.4794, 0.6637], ["O", 0.991, 0.1231, 0.7966], ["O", 0.0316, 0.2345, 0.9566], ["O", 0.5849, 0.6437, 0.8771], ["O", 0.3483, 0.4108, 0.531], ["O", 0.0036, 0.5345, 0.6441], ["O", 0.9677, 0.6449, 0.4661], ["O", 0.1334, 0.1473, 0.4303], ["O", 0.7512, 0.0212, 0.8037], ["Ge", 0.6156, 0.6415, 0.9309], ["O", 0.0706, 0.9389, 0.6256], ["O", 0.9991, 0.9792, 0.4675], ["O", 0.8121, 0.9113, 0.974], ["O", 0.5973, 0.6241, 0.7266], ["O", 0.1546, 0.395, 0.5888], ["O", 0.6718, 0.8038, 0.6683], ["O", 0.5861, 0.837, 0.7869], ["O", 0.4165, 0.9894, 0.5444], ["O", 0.3463, 0.9951, 0.686], ["O", 0.1716, 0.0304, 0.8464], ["O", 0.1141, 0.6005, 0.9865], ["Si", 0.0569, 0.9022, 0.6729], ["O", 0.6115, 0.6328, 0.4199], ["O", 0.4094, 0.5669, 0.4604], ["Ge", 0.8768, 0.8576, 0.9291], ["O", 0.9866, 0.7371, 0.9526], ["Ge", 0.8374, 0.145, 0.7851], ["O", 0.2853, 0.18, 0.5705], ["O", 0.8864, 0.1231, 0.6375], ["O", 0.9346, 0.8045, 0.6753], ["O", 0.7973, 0.6489, 0.6117], ["O", 0.2282, 0.6191, 0.5111], ["Ge", 0.9359, 0.7287, 0.7376], ["Ge", 0.1482, 0.519, 0.6229], ["Ge", 0.9251, 0.1483, 0.6895], ["O", 0.7719, 0.7353, 0.9093], ["O", 0.7249, 0.5429, 0.9529], ["O", 0.8132, 0.4743, 0.5091], ["O", 0.9694, 0.3056, 0.6877], ["O", 0.4899, 0.1683, 0.7159], ["O", 0.277, 0.7699, 0.4491], ["O", 0.7847, 0.5309, 0.7814], ["O", 0.0136, 0.5831, 0.5507], ["Ge", 0.0667, 0.9751, 0.516], ["O", 0.2272, 0.2502, 0.9113], ["O", 0.9321, 0.941, 0.8918], ["Si", 0.0852, 0.2991, 0.9161], ["Ge", 0.8048, 0.7859, 0.6393], ["Ge", 0.3223, 0.8493, 0.7067], ["O", 0.5779, 0.7694, 0.9606], ["O", 0.2624, 0.1426, 0.7441], ["O", 0.1666, 0.8232, 0.6933]]}, "definitions": "The barrier for holes is the channel's valence edge less the insulator's, and that for electrons is the insulator's conduction edge less the channel's. By our own rule, the glass's valence edge passes over one filled level for every 20 anions, which in oxides usually puts it 0.2 to 0.7 eV under the highest, and with nitrogen can put it further. Its conduction edge passes over up to as many empty levels that are spread over fewer than ten atoms.", "notes_on_the_results": {"why_null": "Most of this design's stacks have no gap, so charge can cross their interfaces and pin the line-up. The mean barriers are left null, as are those of each stack with no gap."}, "run_times": ["r²SCAN and HSE06 on the channel's crystal in our DFT code (8 atoms): 26 s on 16 vCPUs (Intel Xeon).", "melt, quench and vibrations of the glass with PET-MAD, 6 runs (120 atoms): 2,340 to 3,196 s each on 4 vCPUs (AMD EPYC).", "r²SCAN relaxation of the glass in our DFT code, 6 runs (120 atoms): 107 to 389 s each on 16 vCPUs (AMD EPYC, Intel Xeon).", "levels of the glass in our DFT code, once with HSE06 and twice with dielectric-dependent PBE0, 6 runs (120 atoms): 426 to 855 s each on 16 vCPUs (AMD EPYC, Intel Xeon).", "melt and quench of the insulator on the channel with PET-MAD, 10 runs (224 atoms): 963 to 1,662 s each on 16 vCPUs (AMD EPYC, Intel Xeon).", "r²SCAN relaxation of the stack in our DFT code, 10 runs (224 atoms): 125 to 294 s each on 16 vCPUs (AMD EPYC, Intel Xeon)."]}